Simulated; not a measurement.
{"formula": "Li2SO4·H2O", "space_group": "P2_1", "property": "relaxed structure and ground state", "method": {"name": "r²SCAN", "program": "dft", "in_general": "The crystal is relaxed with density functional theory in a plane-wave PAW code, using r²SCAN, a meta-GGA functional, with spin. DFT starts from a learned potential's guess (PET-MAD or PET-OMat) where that lies near the starting structure, and from the starting structure too where the guess goes far. A few collinear magnetic orders are tried wherever a moment survives, and the relaxation keeps the starting symmetry unless such an order lowers it. All this is at 0 K, for perfectly ordered crystals, without zero-point energy, spin–orbit coupling, a Hubbard U or long-range dispersion forces."}, "values": {"volume_Å3_per_atom": 10.23, "density_g_per_cm3": 2.08, "formation_energy_eV_per_atom": -1.746, "cohesive_energy_eV_per_atom": 4.24, "band_gap_eV": 6.48, "least_direct_gap_eV": 6.48, "magnetic_order": "none"}, "structure": {"cell": {"a": 5.457, "b": 4.822, "c": 8.134, "beta": 107.04}, "sites": [["Li", "2a", 0.0593, 0, 0.3953], ["Li", "2a", 0.1958, 0.51, 0.0067], ["H", "2a", 0.4714, 0.8897, 0.3152], ["H", "2a", 0.4926, 0.633, 0.5489], ["S", "2a", 0.2088, 0.0125, 0.7918], ["O", "2a", 0.0649, 0.1243, 0.6209], ["O", "2a", 0.1025, 0.1336, 0.9241], ["O", "2a", 0.1759, 0.707, 0.7899], ["O", "2a", 0.4136, 0.9631, 0.4088], ["O", "2a", 0.481, 0.0868, 0.8289]], "relaxed_in": "r²SCAN", "starting_structure": "a measured one from the Crystallography Open Database", "before_relaxation": {"space_group": "P2_1", "cell": {"a": 5.454, "b": 4.857, "c": 8.173, "beta": 107.37}, "sites": [["Li", "2a", 0.0609, 0, 0.3943], ["Li", "2a", 0.1967, 0.5103, 0.0062], ["H", "2a", 0.4673, 0.9042, 0.3082], ["H", "2a", 0.4955, 0.643, 0.5634], ["S", "2a", 0.2076, 0.0134, 0.7922], ["O", "2a", 0.0662, 0.1273, 0.6217], ["O", "2a", 0.1003, 0.1364, 0.9217], ["O", "2a", 0.169, 0.7148, 0.7896], ["O", "2a", 0.4127, 0.9854, 0.397], ["O", "2a", 0.478, 0.0844, 0.8297]]}}, "measured": ["Measured at an unlisted temperature: a = 5.454 Å, b = 4.857 Å, c = 8.173 Å and β = 107.37° (Smith et al., The Journal of Chemical Physics, 1968; COD 1008190). The relaxed volume is 1.0% smaller. In the measured cell, the relaxed fractional coordinates put every atom within 0.13 Å of its measured place."], "notes_on_the_results": {"notes": ["Relaxed Li₂SO₄·H₂O: space group P2_1, 20 atoms in the primitive cell, 10.23 Å³ per atom, 2.08 g/cm³", "Neighbours: Li1 and Li2 have 4 O at 1.91 to 1.98 Å [LiO₄ tetrahedron, angles 102 to 121°]. H1 and H2 have 1 O at 0.97 Å, and face 1 O at 1.93 to 1.94 Å (O–H···O 152 to 155°). S has 4 O (1 at 1.47 and 3 at 1.48 Å). O1, O2 and O3 have 1 S at 1.48 Å and 2 Li at 1.92 to 1.98 Å. O4 has 2 H at 0.97 Å (109° apart) and 1 Li at 1.91 Å. O5 has 1 S at 1.47 Å and 1 Li at 1.91 Å. The shortest Li–Li distance is 3.13 Å.", "Formation energy: −1.746 eV per atom, from bcc Li (space group Im-3m), H₂ molecules, orthorhombic S₈ (space group Fddd) and O₂ molecules.", "Magnetism: no moments survive from a start with parallel spins.", "Band gap (r²SCAN): 6.48 eV, direct, at Γ."]}, "run_times": {"this_calculation": ["r²SCAN single point (20 atoms, 48 k-points, spin-polarised): 11 s on 4 vCPUs (AMD EPYC).", "r²SCAN single point (20 atoms, 192 k-points): 7 s on 16 vCPUs (AMD EPYC).", "r²SCAN relaxation (20 atoms, 48 k-points, 6 steps): 6 s on 16 vCPUs (AMD EPYC).", "r²SCAN single point with band energies (20 atoms, 48 k-points, bands at 112 k-points): 15 s on 16 vCPUs (Intel Xeon).", "r²SCAN single point with band energies (20 atoms, 48 k-points, bands at 5 k-points): 7 s on 4 vCPUs (AMD EPYC).", "Together these used 8.7 vCPU-minutes."]}}